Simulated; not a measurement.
{"material": "CuTe on GaP(110)", "family": "metallic compounds on III–V and II–VI semiconductors", "design": {"semiconductor": "GaP", "face": "(110)", "contact": "CuTe"}, "name": "CuTe on GaP(110)", "semiconductor": "GaP", "semiconductor_face": "(110)", "contact": "CuTe", "contact_structure": "relaxed from COD 1526237", "contact_space_group": "Pmmn", "spin": "none, so any magnetic order is left out", "terminating_element": null, "segregated_element": null, "method": "Periodic cells of alternating semiconductor and contact, each with two interfaces and its own orientation of the contact, which takes the strain. The learned potential PET-MAD chose each cell's endings and arrangement. Our DFT code then relaxed all but the semiconductor's middle in r²SCAN (PAW, 480 eV). A barrier joins r²SCAN's Fermi level to the bulk's HSE06 band edges through the electrostatic potential in that middle, with spin–orbit coupling in the valence edge. It and the interface energy are means of the cell's two interfaces. The interface energy is against the bulk semiconductor and the strained contact, whose strain energy is the learned potential's, at the chemical potentials given, which are in the middle of any range that is left free, and against the pure element for any added atoms. That with no reservoir has each cell at the potentials that favour it least, of those that the two crystals allow. A relaxation has settled once its forces are under 0.12 eV/Å and the next step promises under 0.03 eV, or once they are under 0.35 eV/Å and two steps have gained under 0.03 eV.", "check_against_measurements": {"summary": "This method failed its comparison with measurements on such contacts. Against 47 published barriers of cleanly laid contacts on III–V crystals, nearly all pure metals and two on an antimony-covered face, it was 0.30 eV off (root mean square), and 0.19 eV too low on average. The difference between two contacts on one crystal was 0.22 eV off, which is worse than the 0.17 eV of predicting none, though the difference between two semiconductors under one metal did beat that. These compounds, the ordered alloys and interface energies are unchecked. So these values are this method's, and aren't known to be a real contact's.", "properties": {}}, "notes": ["every interface is clean and at 0 K; the search lets the outer 3 to 4 Å of each crystal mix, which for a reactive metal can take up most or all of the contact, as that may be only 11 Å thick", "the search is short and can miss the lowest arrangement, and the barriers have no image lowering or band bending", "the k-mesh is shifted to leave out the zone's centre, so states at a band's very edge aren't sampled; a negative barrier means that the Fermi level lies in the band, and its size is rough", "VASP supplied the band edges' small steps from the k-mesh to the true extrema, and the spin–orbit shift"], "caution": "Some of these results are doubtful; see the notes after them.", "electron_barrier_eV": 1.67, "hole_barrier_eV": 0.56, "hse06_band_gap_eV": 2.23, "interface_energy_J_per_m2": 0.54, "interface_energy_with_no_reservoir_J_per_m2": 0.63, "values_are": "means over the cells", "cells_without_a_result": 0, "barrier_standard_error_eV": 0.17, "barrier_standard_error_is": "from these cells' scatter", "chemical_potentials_against_the_elements_eV": {"Ga": -0.53, "P": -0.53, "Cu": -0.08, "Te": -0.08}, "cells": [{"contact_face": "(011)", "contact_strains_percent": [6.2, -2.8], "area_angstrom2": 84.0, "formula": "Cu24Ga52P50Te30", "electron_barrier_eV": 1.33, "hole_barrier_eV": 0.9, "interface_energy_J_per_m2": 0.53, "rough_electron_barriers_at_the_semiconductors_upper_and_lower_faces_from_the_field_in_its_middle_eV": [1.52, 1.15], "k_mesh": [4, 4, 1], "largest_force_eV_per_angstrom": 0.103, "relaxation_settled": true, "thickest_mixed_layer_angstrom": 0.0, "contact_atoms": 54, "contact_atoms_over_3.6_angstrom_from_the_semiconductors": 39, "structure_from_the_learned_potential": {"lattice_angstrom": [[7.707, 5.45, 0.0], [-7.707, 5.45, 0.0], [-6.132, -0.316, 41.642]], "species": ["Cu", "Cu", "Cu", "Cu", "Te", "Te", "Te", "Te", "Cu", "Te", "Cu", "Te", "P", "Ga", "Ga", "P", "Ga", "P", "Ga", "P", "P", "P", "P", "Ga", "Ga", "Ga", "Ga", "Ga", "Ga", "Ga", "Ga", "P", "P", "P", "P", "Ga", "P", "Ga", "P", "Ga", "P", "Ga", "P", "Ga", "P", "Ga", "P", "Ga", "P", "Ga", "P", "Ga", "P", "Ga", "P", "Ga", "P", "Ga", "P", "Ga", "P", "Ga", "P", "Ga", "P", "Ga", "P", "Ga", "P", "Ga", "P", "Ga", "P", "Ga", "P", "Ga", "P", "Ga", "P", "Ga", "P", "Ga", "P", "Ga", "P", "Ga", "P", "Ga", "P", "Ga", "P", "P", "P", "P", "P", "Ga", "Ga", "Ga", "Ga", "Ga", "Ga", "Ga", "Ga", "P", "P", "P", "P", "P", "P", "Ga", "Ga", "Ga", "Ga", "P", "Te", "Cu", "Te", "Te", "Te", "Te", "Te", "Cu", "Cu", "Cu", "Cu", "Cu", "Te", "Te", "Te", "Te", "Te", "Te", "Cu", "Cu", "Cu", "Cu", "Cu", "Cu", "Te", "Te", "Te", "Te", "Te", "Te", "Cu", "Cu", "Cu", "Cu", "Cu", "Cu", "Te", "Te", "Te", "Te", "Te", "Te"], "cartesian_positions_angstrom": [[3.368, 4.276, -16.455], [-2.148, 8.032, -16.346], [1.142, 5.527, -16.01], [-0.116, 8.446, -14.953], [2.011, 3.403, -14.508], [2.116, 7.272, -14.015], [5.702, 6.754, -13.924], [-1.872, 6.847, -13.915], [0.308, 5.316, -13.64], [0.333, 10.652, -13.621], [3.718, 5.158, -13.602], [-3.862, 4.31, -11.868], [0.022, 4.167, -11.696], [-2.002, 8.14, -11.636], [-1.789, 2.675, -11.635], [3.868, 4.129, -11.614], [1.856, 8.056, -11.538], [-0.042, 9.475, -11.453], [1.93, 2.981, -11.214], [5.787, 6.837, -9.661], [-1.894, 6.841, -9.647], [1.936, 6.758, -9.612], [-5.781, 6.791, -9.588], [-0.017, 5.417, -9.673], [3.895, 5.434, -9.653], [-0.016, 10.924, -9.588], [-3.807, 5.508, -9.548], [-1.914, 2.729, -7.71], [1.93, 8.168, -7.711], [-1.917, 8.182, -7.702], [1.926, 2.742, -7.667], [0.0, 4.094, -7.711], [3.865, 4.09, -7.707], [0.008, 9.537, -7.692], [-3.847, 4.077, -7.697], [-3.847, 5.45, -5.772], [1.93, 6.81, -5.783], [0.003, 0.007, -5.767], [-1.924, 6.813, -5.785], [0.001, 5.453, -5.779], [-1.924, 1.363, -5.788], [3.859, 5.45, -5.778], [1.932, 1.358, -5.772], [-1.927, 8.175, -3.854], [-3.854, 4.088, -3.854], [1.927, 2.725, -3.854], [0.0, 9.538, -3.854], [1.927, 8.175, -3.854], [0.0, 4.088, -3.854], [-1.927, 2.725, -3.854], [3.854, 4.088, -3.854], [0.0, 0.0, -1.927], [-1.927, 6.812, -1.927], [3.854, 5.45, -1.927], [1.927, 1.362, -1.927], [-3.854, 5.45, -1.927], [1.927, 6.812, -1.927], [0.0, 5.45, -1.927], [-1.927, 1.362, -1.927], [1.927, 2.725, 0.0], [0.0, 9.538, 0.0], [-1.927, 2.725, 0.0], [3.854, 4.088, 0.0], [-1.927, 8.175, 0.0], [-3.854, 4.088, 0.0], [1.927, 8.175, 0.0], [0.0, 4.088, 0.0], [3.854, 5.45, 1.927], [1.927, 1.362, 1.927], [0.0, 5.45, 1.927], [-1.927, 1.362, 1.927], [0.0, 0.0, 1.927], [-1.927, 6.812, 1.927], [-3.854, 5.45, 1.927], [1.927, 6.812, 1.927], [-1.927, 2.725, 3.854], [3.854, 4.088, 3.854], [1.927, 8.175, 3.854], [0.0, 4.088, 3.854], [1.927, 2.725, 3.854], [0.0, 9.538, 3.854], [-1.927, 8.175, 3.854], [-3.854, 4.088, 3.854], [-0.008, 5.461, 5.755], [-1.933, 1.357, 5.791], [-3.845, 5.445, 5.786], [1.925, 6.815, 5.783], [3.847, 5.45, 5.785], [1.931, 1.35, 5.771], [-0.004, -0.001, 5.786], [-1.935, 6.82, 5.782], [-0.005, 4.069, 7.638], [-0.012, 9.534, 7.706], [-3.84, 4.073, 7.721], [3.836, 4.096, 7.725], [1.921, 8.2, 7.698], [1.92, 2.711, 7.692], [-1.94, 8.186, 7.711], [-1.92, 2.698, 7.74], [-0.001, 5.494, 9.485], [-3.853, 5.485, 9.606], [3.83, 5.482, 9.653], [-0.002, 10.787, 9.71], [-5.81, 6.767, 9.597], [1.913, 6.839, 9.62], [-1.93, 6.828, 9.635], [5.793, 6.755, 9.679], [0.058, 4.195, 11.363], [3.821, 4.003, 11.501], [1.846, 2.728, 11.463], [1.658, 8.178, 11.541], [-1.719, 2.764, 11.514], [-1.832, 8.23, 11.548], [-0.063, 9.696, 11.774], [-3.886, 4.182, 11.961], [-0.314, 4.986, 13.399], [4.02, 5.132, 13.794], [1.688, 1.474, 13.771], [1.591, 6.605, 13.883], [-1.998, 6.968, 13.892], [-0.919, 2.479, 14.228], [3.612, 2.795, 14.901], [-0.731, 4.562, 15.724], [-1.746, 8.09, 16.289], [0.742, 6.496, 16.477], [3.236, 4.685, 16.53], [2.1, 8.566, 17.273], [-0.504, 10.249, 17.061], [4.679, 6.672, 17.169], [-4.269, 7.606, 17.389], [0.962, 4.018, 17.615], [-1.793, 5.809, 17.672], [4.994, 4.046, 18.341], [2.313, 6.121, 18.441], [-0.291, 7.815, 18.417], [1.823, 8.275, 19.825], [-0.614, 10.035, 19.716], [4.579, 6.271, 19.741], [-4.387, 4.78, 20.662], [0.801, 1.134, 20.632], [-1.738, 2.895, 20.589], [4.688, 3.876, 20.918], [2.152, 5.78, 21.006], [-0.464, 7.593, 21.023], [6.113, 5.884, 21.783], [3.614, 7.782, 21.647], [0.909, 9.632, 21.87], [-4.573, 4.373, 23.212], [0.53, 0.911, 23.231], [-1.973, 2.631, 23.161], [-3.272, 6.427, 24.078], [1.959, 2.833, 24.189], [-0.556, 4.636, 24.139], [5.947, 5.573, 24.367], [3.311, 7.343, 24.207], [0.72, 9.374, 24.481]]}, "structure_relaxed_in_r2scan": {"lattice_angstrom": [[7.707, 5.45, 0.0], [-7.707, 5.45, 0.0], [-6.154, -0.354, 41.604]], "species": ["Cu", "Cu", "Cu", "Cu", "Te", "Te", "Te", "Te", "Cu", "Te", "Cu", "Te", "P", "Ga", "Ga", "P", "Ga", "P", "Ga", "P", "P", "P", "P", "Ga", "Ga", "Ga", "Ga", "Ga", "Ga", "Ga", "Ga", "P", "P", "P", "P", "Ga", "P", "Ga", "P", "Ga", "P", "Ga", "P", "Ga", "P", "Ga", "P", "Ga", "P", "Ga", "P", "Ga", "P", "Ga", "P", "Ga", "P", "Ga", "P", "Ga", "P", "Ga", "P", "Ga", "P", "Ga", "P", "Ga", "P", "Ga", "P", "Ga", "P", "Ga", "P", "Ga", "P", "Ga", "P", "Ga", "P", "Ga", "P", "Ga", "P", "Ga", "P", "Ga", "P", "Ga", "P", "P", "P", "P", "P", "Ga", "Ga", "Ga", "Ga", "Ga", "Ga", "Ga", "Ga", "P", "P", "P", "P", "P", "P", "Ga", "Ga", "Ga", "Ga", "P", "Te", "Cu", "Te", "Te", "Te", "Te", "Te", "Cu", "Cu", "Cu", "Cu", "Cu", "Te", "Te", "Te", "Te", "Te", "Te", "Cu", "Cu", "Cu", "Cu", "Cu", "Cu", "Te", "Te", "Te", "Te", "Te", "Te", "Cu", "Cu", "Cu", "Cu", "Cu", "Cu", "Te", "Te", "Te", "Te", "Te", "Te"], "cartesian_positions_angstrom": [[3.375, 4.274, -16.408], [-2.123, 8.041, -16.347], [1.087, 5.538, -16.026], [-0.069, 8.438, -14.983], [1.945, 3.409, -14.522], [2.132, 7.27, -14.021], [5.711, 6.708, -13.917], [-1.836, 6.859, -13.939], [0.312, 5.332, -13.624], [0.362, 10.65, -13.64], [3.694, 5.142, -13.599], [-3.857, 4.321, -11.87], [0.011, 4.161, -11.695], [-2.009, 8.136, -11.64], [-1.798, 2.666, -11.648], [3.859, 4.121, -11.615], [1.851, 8.071, -11.551], [-0.052, 9.474, -11.478], [1.924, 2.957, -11.248], [5.784, 6.83, -9.665], [-1.895, 6.842, -9.646], [1.93, 6.761, -9.628], [-5.787, 6.788, -9.592], [-0.018, 5.412, -9.675], [3.885, 5.426, -9.665], [-0.018, 10.911, -9.604], [-3.81, 5.508, -9.551], [-1.919, 2.724, -7.717], [1.924, 8.162, -7.721], [-1.918, 8.18, -7.705], [1.924, 2.743, -7.679], [-0.005, 4.093, -7.712], [3.863, 4.091, -7.711], [0.005, 9.535, -7.696], [-3.851, 4.076, -7.7], [-3.849, 5.446, -5.775], [1.929, 6.813, -5.785], [0.002, 0.002, -5.773], [-1.925, 6.812, -5.784], [0.001, 5.451, -5.779], [-1.926, 1.362, -5.789], [3.855, 5.447, -5.78], [1.931, 1.359, -5.774], [-1.927, 8.175, -3.854], [-3.854, 4.088, -3.854], [1.927, 2.725, -3.854], [0.0, 9.538, -3.854], [1.927, 8.175, -3.854], [0.0, 4.088, -3.854], [-1.927, 2.725, -3.854], [3.854, 4.088, -3.854], [0.0, 0.0, -1.927], [-1.927, 6.812, -1.927], [3.854, 5.45, -1.927], [1.927, 1.362, -1.927], [-3.854, 5.45, -1.927], [1.927, 6.812, -1.927], [0.0, 5.45, -1.927], [-1.927, 1.362, -1.927], [1.927, 2.725, 0.0], [0.0, 9.538, 0.0], [-1.927, 2.725, 0.0], [3.854, 4.088, 0.0], [-1.927, 8.175, 0.0], [-3.854, 4.088, 0.0], [1.927, 8.175, 0.0], [0.0, 4.088, 0.0], [3.854, 5.45, 1.927], [1.927, 1.362, 1.927], [0.0, 5.45, 1.927], [-1.927, 1.362, 1.927], [0.0, 0.0, 1.927], [-1.927, 6.812, 1.927], [-3.854, 5.45, 1.927], [1.927, 6.812, 1.927], [-1.927, 2.725, 3.854], [3.854, 4.088, 3.854], [1.927, 8.175, 3.854], [0.0, 4.088, 3.854], [1.927, 2.725, 3.854], [0.0, 9.538, 3.854], [-1.927, 8.175, 3.854], [-3.854, 4.088, 3.854], [-0.007, 5.463, 5.755], [-1.933, 1.36, 5.79], [-3.846, 5.447, 5.786], [1.926, 6.818, 5.783], [3.847, 5.449, 5.788], [1.93, 1.354, 5.771], [-0.005, -0.001, 5.787], [-1.934, 6.824, 5.783], [-0.006, 4.078, 7.638], [-0.01, 9.538, 7.706], [-3.84, 4.084, 7.72], [3.834, 4.101, 7.726], [1.924, 8.203, 7.704], [1.921, 2.718, 7.696], [-1.943, 8.19, 7.717], [-1.92, 2.708, 7.741], [0.002, 5.49, 9.497], [-3.852, 5.49, 9.61], [3.826, 5.494, 9.652], [0.006, 10.798, 9.706], [-5.806, 6.783, 9.603], [1.907, 6.851, 9.629], [-1.93, 6.837, 9.644], [5.795, 6.758, 9.671], [0.045, 4.199, 11.379], [3.822, 4.043, 11.513], [1.859, 2.759, 11.465], [1.649, 8.194, 11.555], [-1.717, 2.755, 11.522], [-1.848, 8.263, 11.547], [-0.069, 9.716, 11.771], [-3.881, 4.192, 11.96], [-0.335, 5.028, 13.398], [4.004, 5.14, 13.83], [1.727, 1.493, 13.776], [1.568, 6.636, 13.9], [-2.016, 7.011, 13.887], [-0.898, 2.457, 14.237], [3.617, 2.816, 14.943], [-0.671, 4.519, 15.716], [-1.716, 8.126, 16.276], [0.756, 6.515, 16.472], [3.257, 4.72, 16.56], [2.179, 8.57, 17.298], [-0.497, 10.317, 17.115], [4.691, 6.712, 17.226], [-4.27, 7.669, 17.441], [0.978, 4.038, 17.659], [-1.71, 5.842, 17.638], [5.047, 4.015, 18.366], [2.296, 6.154, 18.468], [-0.267, 7.875, 18.378], [1.809, 8.312, 19.827], [-0.596, 10.043, 19.739], [4.61, 6.255, 19.752], [-4.364, 4.753, 20.685], [0.779, 1.162, 20.666], [-1.759, 2.914, 20.619], [4.654, 3.882, 20.942], [2.141, 5.751, 21.01], [-0.452, 7.577, 20.992], [6.104, 5.858, 21.79], [3.615, 7.725, 21.668], [0.859, 9.657, 21.828], [-4.59, 4.29, 23.203], [0.468, 0.88, 23.251], [-1.974, 2.565, 23.165], [-3.298, 6.346, 24.009], [1.943, 2.793, 24.118], [-0.607, 4.589, 24.069], [5.851, 5.564, 24.375], [3.21, 7.257, 24.228], [0.705, 9.286, 24.384]]}}, {"contact_face": "(001)", "contact_strains_percent": [4.9, -3.7], "area_angstrom2": 105.0, "formula": "Cu29Ga70P70Te33", "electron_barrier_eV": 1.85, "hole_barrier_eV": 0.39, "interface_energy_J_per_m2": 0.58, "k_mesh": [4, 2, 1], "largest_force_eV_per_angstrom": 0.098, "relaxation_settled": true, "thickest_mixed_layer_angstrom": 0.0, "contact_atoms": 62, "contact_atoms_over_3.6_angstrom_from_the_semiconductors": 42, "structure_from_the_learned_potential": {"lattice_angstrom": [[3.854, 5.45, 0.0], [-11.561, 10.9, 0.0], [-2.809, -0.831, 42.238]], "species": ["Cu", "Cu", "Te", "Te", "Te", "Te", "Te", "Te", "Te", "Te", "Cu", "Cu", "Cu", "Cu", "Cu", "Ga", "P", "Ga", "P", "Ga", "P", "P", "P", "Ga", "Ga", "P", "P", "P", "P", "P", "Ga", "Ga", "Ga", "Ga", "Ga", "Ga", "Ga", "Ga", "Ga", "Ga", "P", "P", "P", "P", "P", "Ga", "P", "Ga", "P", "Ga", "P", "Ga", "P", "Ga", "P", "Ga", "P", "Ga", "P", "Ga", "P", "Ga", "P", "Ga", "P", "Ga", "P", "Ga", "P", "Ga", "P", "Ga", "P", "Ga", "P", "Ga", "P", "Ga", "P", "Ga", "P", "Ga", "P", "Ga", "P", "Ga", "P", "Ga", "P", "Ga", "P", "Ga", "P", "Ga", "P", "Ga", "P", "Ga", "P", "Ga", "P", "Ga", "P", "Ga", "P", "Ga", "P", "Ga", "P", "Ga", "P", "Ga", "P", "Ga", "P", "P", "P", "P", "P", "P", "Ga", "Ga", "Ga", "Ga", "Ga", "Ga", "Ga", "Ga", "Ga", "Ga", "P", "P", "P", "P", "P", "P", "P", "P", "P", "Ga", "P", "Ga", "Ga", "Ga", "Ga", "Ga", "Ga", "Ga", "Ga", "P", "P", "P", "Ga", "P", "P", "Cu", "Cu", "Cu", "Cu", "Cu", "Cu", "Te", "Te", "Te", "Te", "Te", "Te", "Te", "Te", "Te", "Te", "Te", "Te", "Te", "Te", "Te", "Te", "Te", "Cu", "Cu", "Cu", "Cu", "Cu", "Cu", "Cu", "Cu", "Cu", "Cu", "Cu", "Cu", "Cu", "Cu", "Cu", "Cu", "Te", "Te", "Te", "Te", "Te", "Te", "Te", "Te"], "cartesian_positions_angstrom": [[1.064, 6.397, -18.209], [-10.144, 10.986, -16.041], [-1.791, 9.052, -15.082], [-5.902, 9.484, -14.942], [-7.804, 14.543, -15.184], [1.972, 7.332, -14.111], [-5.779, 12.85, -14.097], [-1.931, 6.648, -13.639], [-9.569, 12.167, -13.778], [-5.998, 6.937, -13.733], [-3.735, 10.219, -13.757], [-4.112, 5.166, -13.571], [-7.36, 10.923, -13.371], [3.53, 5.478, -13.398], [0.404, 5.688, -13.127], [-1.933, 2.829, -11.621], [-3.842, 9.556, -11.609], [-1.938, 8.208, -11.402], [-7.713, 15.103, -11.596], [-5.774, 13.802, -11.545], [0.021, 4.149, -11.602], [-3.89, 4.128, -11.604], [-7.664, 9.629, -11.576], [-9.623, 13.748, -11.46], [-5.778, 8.26, -11.39], [1.93, 6.854, -9.692], [-5.763, 12.303, -9.693], [-1.917, 6.762, -9.57], [-9.625, 12.269, -9.624], [-5.772, 6.786, -9.583], [-7.721, 16.386, -9.64], [-3.854, 10.901, -9.684], [0.039, 5.439, -9.644], [-7.686, 10.935, -9.649], [-3.851, 5.417, -9.649], [-1.919, 2.732, -7.742], [-9.623, 13.638, -7.703], [-5.766, 13.65, -7.744], [-1.932, 8.172, -7.69], [-5.778, 8.18, -7.69], [0.014, 4.093, -7.697], [-7.702, 15.007, -7.708], [-3.858, 9.548, -7.716], [-3.856, 4.078, -7.695], [-7.692, 9.563, -7.707], [-7.7, 10.91, -5.782], [-5.776, 12.28, -5.797], [-3.852, 5.447, -5.786], [-1.927, 6.81, -5.764], [-3.857, 10.903, -5.791], [-5.78, 6.811, -5.768], [-11.557, 10.906, -5.784], [-9.629, 12.266, -5.775], [0.008, 5.455, -5.784], [1.933, 6.823, -5.792], [-5.781, 13.625, -3.854], [-7.708, 9.538, -3.854], [-1.927, 8.175, -3.854], [-3.854, 4.088, -3.854], [-5.781, 8.175, -3.854], [-3.854, 9.538, -3.854], [1.927, 2.725, -3.854], [-7.708, 14.988, -3.854], [-1.927, 2.725, -3.854], [0.0, 4.088, -3.854], [-7.708, 10.9, -1.927], [-5.781, 12.262, -1.927], [-3.854, 5.45, -1.927], [-1.927, 6.812, -1.927], [-3.854, 10.9, -1.927], [-5.781, 6.812, -1.927], [0.0, 0.0, -1.927], [-9.634, 12.262, -1.927], [0.0, 5.45, -1.927], [1.927, 6.812, -1.927], [-5.781, 13.625, 0.0], [-7.708, 9.538, 0.0], [-1.927, 8.175, 0.0], [-3.854, 4.088, 0.0], [-5.781, 8.175, 0.0], [-3.854, 9.538, 0.0], [1.927, 2.725, 0.0], [-7.708, 14.988, 0.0], [-1.927, 2.725, 0.0], [0.0, 4.088, 0.0], [-7.708, 10.9, 1.927], [-5.781, 12.262, 1.927], [-3.854, 5.45, 1.927], [-1.927, 6.812, 1.927], [-3.854, 10.9, 1.927], [-5.781, 6.812, 1.927], [-11.561, 10.9, 1.927], [-9.634, 12.262, 1.927], [0.0, 5.45, 1.927], [1.927, 6.812, 1.927], [-5.781, 13.625, 3.854], [-7.708, 9.538, 3.854], [-1.927, 8.175, 3.854], [-3.854, 4.088, 3.854], [-5.781, 8.175, 3.854], [-3.854, 9.538, 3.854], [1.927, 2.725, 3.854], [-7.708, 14.988, 3.854], [-1.927, 2.725, 3.854], [0.0, 4.088, 3.854], [-7.706, 10.894, 5.798], [-5.782, 12.264, 5.781], [-3.862, 5.452, 5.78], [-1.932, 6.81, 5.776], [-3.857, 10.9, 5.783], [-5.787, 6.817, 5.784], [-11.565, 10.903, 5.775], [-9.635, 12.257, 5.769], [-0.003, 5.45, 5.786], [1.923, 6.815, 5.78], [-3.862, 9.535, 7.7], [-7.711, 14.983, 7.682], [-3.866, 4.085, 7.692], [-7.71, 9.544, 7.74], [-0.002, 4.087, 7.706], [-9.636, 13.621, 7.696], [-5.781, 13.624, 7.72], [-5.791, 8.172, 7.73], [-1.938, 8.169, 7.714], [-1.934, 2.728, 7.719], [-7.717, 16.352, 9.604], [-3.863, 10.896, 9.631], [-3.871, 5.442, 9.624], [-7.706, 10.908, 9.695], [-0.008, 5.456, 9.639], [-9.644, 12.261, 9.608], [-5.796, 6.817, 9.656], [-5.779, 12.274, 9.646], [-1.944, 6.805, 9.631], [1.923, 6.819, 9.639], [-7.727, 14.976, 11.496], [-3.869, 9.506, 11.529], [-3.864, 4.04, 11.512], [-7.71, 9.556, 11.648], [-9.652, 13.625, 11.541], [-0.01, 4.098, 11.562], [-5.79, 13.643, 11.593], [-5.802, 8.163, 11.632], [-1.945, 8.142, 11.597], [-1.918, 2.708, 11.611], [-7.728, 16.394, 13.367], [-3.875, 10.976, 13.346], [-3.883, 5.49, 13.343], [-7.735, 11.044, 13.524], [-9.687, 12.307, 13.456], [-5.791, 6.827, 13.564], [-5.769, 12.342, 13.537], [-0.005, 5.569, 13.416], [-1.97, 6.847, 13.559], [1.944, 6.873, 13.581], [-5.664, 7.397, 15.746], [-5.375, 13.604, 15.356], [-9.713, 13.401, 15.373], [-0.3, 0.394, 17.082], [-2.257, 7.897, 15.524], [-1.972, 2.353, 15.646], [-4.157, 9.65, 15.672], [-3.981, 3.98, 15.587], [-7.615, 14.817, 15.498], [-0.019, 4.132, 15.689], [-7.768, 10.115, 16.155], [-3.982, 12.14, 16.962], [1.092, 6.111, 17.441], [-3.693, 6.305, 17.098], [-9.472, 11.959, 17.458], [-1.701, 5.504, 20.417], [0.204, 8.29, 20.321], [-3.212, 10.345, 20.392], [-6.613, 12.37, 20.462], [1.59, 3.45, 20.488], [-5.118, 7.62, 20.378], [-8.547, 9.596, 20.464], [-0.315, 0.725, 20.493], [-0.042, 4.575, 22.175], [1.81, 7.156, 22.116], [-1.498, 9.379, 22.047], [-4.892, 11.298, 22.099], [-8.26, 13.37, 22.198], [-3.421, 6.527, 22.043], [-6.797, 8.625, 22.112], [-10.239, 10.58, 22.194], [-0.751, 7.05, 22.365], [-2.815, 4.058, 22.431], [-6.027, 6.282, 22.465], [-5.582, 13.668, 22.569], [2.533, 4.803, 22.597], [-4.179, 8.904, 22.484], [-7.551, 10.974, 22.509], [0.676, 2.132, 22.575], [0.886, 5.913, 24.369], [-1.079, 3.071, 24.253], [-4.402, 5.241, 24.239], [-3.872, 12.64, 24.205], [-7.349, 14.687, 24.349], [-2.434, 8.051, 24.2], [-5.84, 9.979, 24.203], [-9.221, 11.908, 24.238]]}, "structure_relaxed_in_r2scan": {"lattice_angstrom": [[3.854, 5.45, 0.0], [-11.561, 10.9, 0.0], [-2.928, -1.003, 42.469]], "species": ["Cu", "Cu", "Te", "Te", "Te", "Te", "Te", "Te", "Te", "Te", "Cu", "Cu", "Cu", "Cu", "Cu", "Ga", "P", "Ga", "P", "Ga", "P", "P", "P", "Ga", "Ga", "P", "P", "P", "P", "P", "Ga", "Ga", "Ga", "Ga", "Ga", "Ga", "Ga", "Ga", "Ga", "Ga", "P", "P", "P", "P", "P", "Ga", "P", "Ga", "P", "Ga", "P", "Ga", "P", "Ga", "P", "Ga", "P", "Ga", "P", "Ga", "P", "Ga", "P", "Ga", "P", "Ga", "P", "Ga", "P", "Ga", "P", "Ga", "P", "Ga", "P", "Ga", "P", "Ga", "P", "Ga", "P", "Ga", "P", "Ga", "P", "Ga", "P", "Ga", "P", "Ga", "P", "Ga", "P", "Ga", "P", "Ga", "P", "Ga", "P", "Ga", "P", "Ga", "P", "Ga", "P", "Ga", "P", "Ga", "P", "Ga", "P", "Ga", "P", "Ga", "P", "P", "P", "P", "P", "P", "Ga", "Ga", "Ga", "Ga", "Ga", "Ga", "Ga", "Ga", "Ga", "Ga", "P", "P", "P", "P", "P", "P", "P", "P", "P", "Ga", "P", "Ga", "Ga", "Ga", "Ga", "Ga", "Ga", "Ga", "Ga", "P", "P", "P", "Ga", "P", "P", "Cu", "Cu", "Cu", "Cu", "Cu", "Cu", "Te", "Te", "Te", "Te", "Te", "Te", "Te", "Te", "Te", "Te", "Te", "Te", "Te", "Te", "Te", "Te", "Te", "Cu", "Cu", "Cu", "Cu", "Cu", "Cu", "Cu", "Cu", "Cu", "Cu", "Cu", "Cu", "Cu", "Cu", "Cu", "Cu", "Te", "Te", "Te", "Te", "Te", "Te", "Te", "Te"], "cartesian_positions_angstrom": [[1.202, 6.557, -18.244], [-10.066, 11.016, -16.114], [-1.698, 9.082, -15.097], [-5.91, 9.612, -14.892], [-7.724, 14.598, -15.284], [1.993, 7.296, -14.08], [-5.915, 12.814, -14.151], [-1.858, 6.658, -13.623], [-9.701, 12.167, -13.688], [-5.976, 6.942, -13.845], [-3.665, 10.188, -13.791], [-4.089, 5.2, -13.57], [-7.512, 10.9, -13.414], [3.487, 5.43, -13.351], [0.451, 5.665, -13.108], [-1.921, 2.83, -11.571], [-3.825, 9.528, -11.64], [-1.904, 8.224, -11.383], [-7.761, 15.064, -11.552], [-5.844, 13.744, -11.543], [0.02, 4.153, -11.569], [-3.854, 4.141, -11.603], [-7.718, 9.554, -11.625], [-9.649, 13.706, -11.431], [-5.765, 8.226, -11.468], [1.931, 6.848, -9.67], [-5.79, 12.25, -9.71], [-1.914, 6.783, -9.559], [-9.646, 12.23, -9.605], [-5.784, 6.788, -9.628], [-7.738, 16.359, -9.605], [-3.856, 10.874, -9.711], [0.03, 5.449, -9.609], [-7.725, 10.88, -9.674], [-3.846, 5.434, -9.646], [-1.923, 2.733, -7.721], [-9.638, 13.608, -7.686], [-5.787, 13.611, -7.75], [-1.933, 8.19, -7.677], [-5.783, 8.167, -7.71], [0.014, 4.087, -7.688], [-7.716, 14.974, -7.7], [-3.869, 9.551, -7.738], [-3.85, 4.093, -7.699], [-7.71, 9.53, -7.732], [-7.706, 10.885, -5.792], [-5.785, 12.265, -5.802], [-3.86, 5.454, -5.775], [-1.93, 6.814, -5.769], [-3.862, 10.893, -5.792], [-5.79, 6.816, -5.781], [-11.562, 10.893, -5.779], [-9.629, 12.248, -5.768], [0.003, 5.455, -5.774], [1.933, 6.816, -5.788], [-5.781, 13.625, -3.854], [-7.708, 9.538, -3.854], [-1.927, 8.175, -3.854], [-3.854, 4.088, -3.854], [-5.781, 8.175, -3.854], [-3.854, 9.538, -3.854], [1.927, 2.725, -3.854], [-7.708, 14.988, -3.854], [-1.927, 2.725, -3.854], [0.0, 4.088, -3.854], [-7.708, 10.9, -1.927], [-5.781, 12.262, -1.927], [-3.854, 5.45, -1.927], [-1.927, 6.812, -1.927], [-3.854, 10.9, -1.927], [-5.781, 6.812, -1.927], [0.0, 0.0, -1.927], [-9.634, 12.262, -1.927], [0.0, 5.45, -1.927], [1.927, 6.812, -1.927], [-5.781, 13.625, 0.0], [-7.708, 9.538, 0.0], [-1.927, 8.175, 0.0], [-3.854, 4.088, 0.0], [-5.781, 8.175, 0.0], [-3.854, 9.538, 0.0], [1.927, 2.725, 0.0], [-7.708, 14.988, 0.0], [-1.927, 2.725, 0.0], [0.0, 4.088, 0.0], [-7.708, 10.9, 1.927], [-5.781, 12.262, 1.927], [-3.854, 5.45, 1.927], [-1.927, 6.812, 1.927], [-3.854, 10.9, 1.927], [-5.781, 6.812, 1.927], [-11.561, 10.9, 1.927], [-9.634, 12.262, 1.927], [0.0, 5.45, 1.927], [1.927, 6.812, 1.927], [-5.781, 13.625, 3.854], [-7.708, 9.538, 3.854], [-1.927, 8.175, 3.854], [-3.854, 4.088, 3.854], [-5.781, 8.175, 3.854], [-3.854, 9.538, 3.854], [1.927, 2.725, 3.854], [-7.708, 14.988, 3.854], [-1.927, 2.725, 3.854], [0.0, 4.088, 3.854], [-7.71, 10.892, 5.792], [-5.787, 12.264, 5.784], [-3.862, 5.462, 5.765], [-1.932, 6.82, 5.78], [-3.859, 10.905, 5.774], [-5.789, 6.823, 5.786], [-11.568, 10.903, 5.767], [-9.636, 12.254, 5.764], [-0.006, 5.455, 5.774], [1.922, 6.817, 5.78], [-3.868, 9.549, 7.699], [-7.718, 14.976, 7.672], [-3.861, 4.098, 7.677], [-7.716, 9.533, 7.73], [0.0, 4.088, 7.692], [-9.642, 13.612, 7.685], [-5.792, 13.616, 7.716], [-5.789, 8.174, 7.721], [-1.937, 8.188, 7.699], [-1.933, 2.734, 7.704], [-7.723, 16.338, 9.584], [-3.862, 10.902, 9.627], [-3.86, 5.461, 9.592], [-7.724, 10.893, 9.669], [0.004, 5.458, 9.614], [-9.654, 12.25, 9.602], [-5.79, 6.819, 9.654], [-5.791, 12.26, 9.651], [-1.927, 6.819, 9.618], [1.931, 6.824, 9.631], [-7.742, 14.957, 11.484], [-3.866, 9.529, 11.545], [-3.848, 4.069, 11.487], [-7.713, 9.526, 11.623], [-9.657, 13.597, 11.532], [0.014, 4.11, 11.545], [-5.809, 13.624, 11.583], [-5.789, 8.16, 11.609], [-1.932, 8.175, 11.557], [-1.906, 2.74, 11.568], [-7.742, 16.392, 13.331], [-3.846, 10.985, 13.372], [-3.836, 5.527, 13.297], [-7.777, 11.006, 13.472], [-9.7, 12.291, 13.462], [-5.754, 6.833, 13.544], [-5.807, 12.3, 13.538], [0.027, 5.584, 13.377], [-1.919, 6.876, 13.507], [1.952, 6.909, 13.534], [-5.625, 7.486, 15.706], [-5.477, 13.618, 15.332], [-9.765, 13.394, 15.373], [-0.25, 0.532, 16.991], [-2.218, 7.951, 15.465], [-1.904, 2.35, 15.613], [-4.11, 9.692, 15.747], [-3.936, 4.008, 15.55], [-7.674, 14.837, 15.486], [-0.008, 4.173, 15.658], [-7.834, 10.076, 16.161], [-3.97, 12.303, 16.899], [1.164, 6.164, 17.434], [-3.613, 6.376, 17.023], [-9.418, 11.973, 17.471], [-1.69, 5.484, 20.502], [0.21, 8.293, 20.466], [-3.194, 10.332, 20.523], [-6.585, 12.396, 20.58], [1.617, 3.465, 20.61], [-5.116, 7.626, 20.493], [-8.523, 9.586, 20.587], [-0.304, 0.734, 20.646], [-0.042, 4.557, 22.276], [1.777, 7.169, 22.215], [-1.469, 9.34, 22.148], [-4.879, 11.313, 22.181], [-8.233, 13.382, 22.287], [-3.402, 6.554, 22.119], [-6.792, 8.606, 22.212], [-10.209, 10.592, 22.281], [-0.785, 6.976, 22.452], [-2.743, 4.134, 22.501], [-6.027, 6.255, 22.551], [-5.587, 13.683, 22.688], [2.528, 4.823, 22.707], [-4.173, 8.924, 22.574], [-7.515, 10.974, 22.575], [0.713, 2.131, 22.668], [0.901, 5.883, 24.481], [-1.078, 3.062, 24.256], [-4.384, 5.239, 24.286], [-3.869, 12.634, 24.27], [-7.337, 14.745, 24.426], [-2.432, 8.034, 24.244], [-5.83, 9.98, 24.266], [-9.155, 11.917, 24.279]]}}, {"contact_face": "(001)", "contact_strains_percent": [6.2, -4.8], "area_angstrom2": 105.0, "formula": "Cu25Ga66P65Te33", "electron_barrier_eV": 1.84, "hole_barrier_eV": 0.39, "interface_energy_J_per_m2": 0.52, "k_mesh": [6, 2, 1], "largest_force_eV_per_angstrom": 0.078, "relaxation_settled": true, "thickest_mixed_layer_angstrom": 0.1, "contact_atoms": 58, "contact_atoms_over_3.6_angstrom_from_the_semiconductors": 38, "structure_from_the_learned_potential": {"lattice_angstrom": [[0.0, 5.45, 0.0], [-19.269, 0.0, 0.0], [-6.449, 2.605, 40.536]], "species": ["Te", "Te", "Te", "Te", "Te", "Te", "Te", "Te", "Te", "Cu", "Cu", "Cu", "Cu", "Ga", "P", "P", "Ga", "Ga", "Ga", "Ga", "P", "Ga", "P", "P", "P", "P", "P", "P", "P", "Ga", "Ga", "Ga", "Ga", "Ga", "Ga", "Ga", "Ga", "Ga", "Ga", "P", "P", "P", "P", "P", "Ga", "P", "Ga", "P", "Ga", "P", "Ga", "P", "Ga", "P", "Ga", "P", "Ga", "P", "Ga", "P", "Ga", "P", "Ga", "P", "Ga", "P", "Ga", "P", "Ga", "P", "Ga", "P", "Ga", "P", "Ga", "P", "Ga", "P", "Ga", "P", "Ga", "P", "Ga", "P", "Ga", "P", "Ga", "P", "Ga", "P", "Ga", "P", "Ga", "P", "Ga", "P", "Ga", "P", "Ga", "P", "Ga", "P", "Ga", "P", "Ga", "P", "Ga", "P", "Ga", "P", "Ga", "P", "Ga", "P", "P", "P", "P", "P", "P", "Ga", "Ga", "Ga", "Ga", "Ga", "Ga", "Ga", "Ga", "Ga", "Ga", "P", "P", "P", "P", "P", "Ga", "P", "P", "P", "P", "Ga", "Ga", "Ga", "P", "Ga", "Cu", "Cu", "Cu", "Cu", "Cu", "Te", "Te", "Te", "Te", "Te", "Te", "Te", "Te", "Te", "Te", "Te", "Te", "Te", "Te", "Te", "Te", "Cu", "Cu", "Cu", "Cu", "Cu", "Cu", "Cu", "Cu", "Cu", "Cu", "Cu", "Cu", "Cu", "Cu", "Cu", "Cu", "Te", "Te", "Te", "Te", "Te", "Te", "Te", "Te"], "cartesian_positions_angstrom": [[-18.344, 3.444, -15.472], [-13.311, 3.962, -15.211], [-8.028, 3.681, -15.439], [-5.21, 3.288, -15.286], [-9.756, 1.71, -13.945], [-2.049, 1.19, -13.979], [-5.876, 1.188, -13.501], [-17.181, 1.45, -13.789], [-13.362, 1.678, -13.675], [-8.075, 5.329, -13.465], [-4.005, 4.984, -13.576], [-11.647, 5.243, -13.598], [-15.056, 5.186, -13.652], [-19.206, -0.317, -13.618], [-7.694, 4.176, -11.58], [-3.852, 3.995, -11.6], [-1.974, 2.597, -11.636], [-5.814, 2.784, -11.369], [-9.641, 2.869, -11.503], [-13.45, 2.978, -11.368], [-15.408, 4.248, -11.641], [-17.254, 2.817, -11.478], [-11.52, 4.271, -11.584], [-19.281, 3.992, -11.576], [-1.925, 1.303, -9.665], [-5.77, 1.303, -9.569], [-9.609, 1.415, -9.634], [-17.346, 1.361, -9.638], [-13.479, 1.423, -9.608], [-7.721, 5.447, -9.621], [-3.837, 5.37, -9.685], [-15.402, 5.5, -9.657], [-11.531, 5.529, -9.63], [-0.002, 5.42, -9.672], [-5.773, 2.709, -7.682], [-9.63, 2.755, -7.703], [-1.927, 2.703, -7.743], [-17.334, 2.732, -7.712], [-13.479, 2.766, -7.683], [-7.698, 4.09, -7.685], [-3.847, 4.068, -7.706], [0.002, 4.078, -7.722], [-15.415, 4.114, -7.722], [-11.553, 4.128, -7.706], [-11.557, 0.012, -5.777], [-13.488, 1.373, -5.775], [-7.706, 0.004, -5.776], [-9.632, 1.372, -5.78], [-3.842, -0.01, -5.79], [-5.772, 1.352, -5.76], [0.0, -0.006, -5.793], [-1.921, 1.361, -5.79], [-15.414, 0.006, -5.786], [-17.343, 1.365, -5.784], [-9.634, 2.725, -3.854], [-11.561, 4.088, -3.854], [-5.781, 2.725, -3.854], [-7.708, 4.088, -3.854], [-1.927, 2.725, -3.854], [-3.854, 4.088, -3.854], [-17.342, 2.725, -3.854], [0.0, 4.088, -3.854], [-13.488, 2.725, -3.854], [-15.415, 4.088, -3.854], [-7.708, 0.0, -1.927], [-9.634, 1.362, -1.927], [-3.854, 0.0, -1.927], [-5.781, 1.362, -1.927], [-19.269, 0.0, -1.927], [-1.927, 1.362, -1.927], [-15.415, 0.0, -1.927], [-17.342, 1.362, -1.927], [-11.561, 0.0, -1.927], [-13.488, 1.362, -1.927], [-5.781, 2.725, 0.0], [-7.708, 4.088, 0.0], [-1.927, 2.725, 0.0], [-3.854, 4.088, 0.0], [-17.342, 2.725, 0.0], [0.0, 4.088, 0.0], [-13.488, 2.725, 0.0], [-15.415, 4.088, 0.0], [-9.634, 2.725, 0.0], [-11.561, 4.088, 0.0], [-3.854, 0.0, 1.927], [-5.781, 1.362, 1.927], [-19.269, 0.0, 1.927], [-1.927, 1.362, 1.927], [-15.415, 0.0, 1.927], [-17.342, 1.362, 1.927], [-11.561, 0.0, 1.927], [-13.488, 1.362, 1.927], [-7.708, 0.0, 1.927], [-9.634, 1.362, 1.927], [-1.927, 2.725, 3.854], [-3.854, 4.088, 3.854], [-17.342, 2.725, 3.854], [0.0, 4.088, 3.854], [-13.488, 2.725, 3.854], [-15.415, 4.088, 3.854], [-9.634, 2.725, 3.854], [-11.561, 4.088, 3.854], [-5.781, 2.725, 3.854], [-7.708, 4.088, 3.854], [0.0, -0.001, 5.787], [-1.93, 1.365, 5.78], [-15.42, -0.009, 5.797], [-17.343, 1.36, 5.781], [-11.568, 0.002, 5.782], [-13.497, 1.36, 5.778], [-7.715, 0.003, 5.786], [-9.639, 1.367, 5.776], [-3.853, 0.001, 5.79], [-5.784, 1.362, 5.767], [-7.712, 4.098, 7.707], [-11.578, 4.088, 7.695], [-15.424, 4.074, 7.724], [0.001, 4.089, 7.705], [-3.862, 4.098, 7.713], [-5.786, 2.734, 7.685], [-17.349, 2.708, 7.727], [-9.644, 2.74, 7.704], [-13.498, 2.711, 7.72], [-1.929, 2.738, 7.71], [-11.565, 5.436, 9.642], [-7.735, 5.47, 9.648], [-15.427, 5.404, 9.687], [-19.281, 5.429, 9.663], [-3.849, 5.468, 9.657], [-5.791, 1.372, 9.601], [-17.343, 1.331, 9.648], [-9.65, 1.362, 9.61], [-13.509, 1.332, 9.639], [-1.93, 1.356, 9.619], [-5.8, 2.935, 11.35], [-7.76, 4.19, 11.611], [-19.304, 4.084, 11.572], [-11.55, 4.094, 11.548], [-15.426, 4.092, 11.663], [-17.395, 2.761, 11.523], [-9.634, 2.768, 11.494], [-13.461, 2.78, 11.495], [-3.835, 4.185, 11.623], [-1.955, 2.765, 11.503], [-7.464, 5.118, 13.626], [-0.164, 5.075, 13.555], [-11.416, -0.333, 13.51], [-15.439, 5.541, 13.326], [-4.144, 5.104, 13.645], [-5.8, 1.587, 13.616], [-17.552, 1.366, 13.815], [-9.563, 1.408, 13.856], [-13.311, 1.372, 13.792], [-2.034, 1.354, 13.844], [-5.83, 3.814, 15.236], [-19.458, 3.168, 15.246], [-11.497, 3.216, 15.18], [-18.856, 0.232, 17.885], [-16.429, 2.231, 17.889], [-4.506, 1.559, 18.094], [-2.132, 3.61, 18.002], [-6.85, -0.419, 18.341], [-11.502, 0.823, 18.103], [-9.161, 2.893, 18.206], [-13.958, 4.27, 17.862], [-0.851, 1.895, 19.51], [-17.594, 3.99, 19.453], [-5.662, 3.232, 19.799], [-3.197, -0.111, 19.65], [-7.958, 1.287, 19.943], [-12.715, 2.654, 19.53], [-10.45, 4.566, 19.772], [-15.315, 0.446, 19.445], [-0.738, 4.642, 20.074], [-17.665, 1.232, 20.088], [-5.507, 0.626, 20.48], [-3.273, 2.486, 20.273], [-8.087, 3.879, 20.498], [-12.906, -0.238, 20.165], [-10.398, 1.892, 20.378], [-15.2, 3.31, 20.059], [-1.9, 0.842, 21.764], [-18.828, 2.939, 21.675], [-6.751, 2.275, 22.112], [-4.302, 4.231, 21.909], [-9.284, 0.187, 22.007], [-14.064, 1.581, 21.63], [-11.727, 3.581, 21.893], [-16.47, -0.486, 21.694]]}, "structure_relaxed_in_r2scan": {"lattice_angstrom": [[0.0, 5.45, 0.0], [-19.269, 0.0, 0.0], [-6.537, 2.602, 40.767]], "species": ["Te", "Te", "Te", "Te", "Te", "Te", "Te", "Te", "Te", "Cu", "Cu", "Cu", "Cu", "Ga", "P", "P", "Ga", "Ga", "Ga", "Ga", "P", "Ga", "P", "P", "P", "P", "P", "P", "P", "Ga", "Ga", "Ga", "Ga", "Ga", "Ga", "Ga", "Ga", "Ga", "Ga", "P", "P", "P", "P", "P", "Ga", "P", "Ga", "P", "Ga", "P", "Ga", "P", "Ga", "P", "Ga", "P", "Ga", "P", "Ga", "P", "Ga", "P", "Ga", "P", "Ga", "P", "Ga", "P", "Ga", "P", "Ga", "P", "Ga", "P", "Ga", "P", "Ga", "P", "Ga", "P", "Ga", "P", "Ga", "P", "Ga", "P", "Ga", "P", "Ga", "P", "Ga", "P", "Ga", "P", "Ga", "P", "Ga", "P", "Ga", "P", "Ga", "P", "Ga", "P", "Ga", "P", "Ga", "P", "Ga", "P", "Ga", "P", "Ga", "P", "P", "P", "P", "P", "P", "Ga", "Ga", "Ga", "Ga", "Ga", "Ga", "Ga", "Ga", "Ga", "Ga", "P", "P", "P", "P", "P", "Ga", "P", "P", "P", "P", "Ga", "Ga", "Ga", "P", "Ga", "Cu", "Cu", "Cu", "Cu", "Cu", "Te", "Te", "Te", "Te", "Te", "Te", "Te", "Te", "Te", "Te", "Te", "Te", "Te", "Te", "Te", "Te", "Cu", "Cu", "Cu", "Cu", "Cu", "Cu", "Cu", "Cu", "Cu", "Cu", "Cu", "Cu", "Cu", "Cu", "Cu", "Cu", "Te", "Te", "Te", "Te", "Te", "Te", "Te", "Te"], "cartesian_positions_angstrom": [[-18.338, 3.424, -15.447], [-13.324, 4.05, -15.186], [-8.072, 3.607, -15.434], [-5.212, 3.253, -15.328], [-9.714, 1.664, -13.862], [-2.08, 1.168, -13.991], [-5.854, 1.192, -13.49], [-17.216, 1.429, -13.772], [-13.384, 1.711, -13.745], [-7.991, 5.282, -13.505], [-4.02, 4.939, -13.618], [-11.664, 5.299, -13.577], [-15.105, 5.223, -13.644], [-19.243, -0.34, -13.618], [-7.7, 4.178, -11.568], [-3.86, 3.999, -11.605], [-1.988, 2.582, -11.631], [-5.819, 2.78, -11.365], [-9.63, 2.871, -11.466], [-13.443, 2.964, -11.386], [-15.411, 4.235, -11.649], [-17.271, 2.818, -11.469], [-11.507, 4.266, -11.588], [-19.301, 3.988, -11.574], [-1.931, 1.3, -9.662], [-5.773, 1.303, -9.566], [-9.615, 1.409, -9.619], [-17.347, 1.355, -9.641], [-13.48, 1.417, -9.621], [-7.721, 5.448, -9.609], [-3.842, 5.368, -9.683], [-15.402, 5.49, -9.661], [-11.538, 5.521, -9.626], [-0.008, 5.418, -9.666], [-5.773, 2.709, -7.677], [-9.633, 2.754, -7.688], [-1.925, 2.7, -7.737], [-17.337, 2.729, -7.709], [-13.483, 2.76, -7.686], [-7.699, 4.086, -7.685], [-3.846, 4.064, -7.71], [0.002, 4.074, -7.724], [-15.416, 4.11, -7.728], [-11.558, 4.124, -7.709], [-11.56, 0.011, -5.773], [-13.49, 1.371, -5.78], [-7.706, 0.004, -5.772], [-9.634, 1.368, -5.778], [-3.843, -0.011, -5.788], [-5.772, 1.351, -5.761], [-0.0, -0.006, -5.79], [-1.921, 1.359, -5.791], [-15.415, 0.004, -5.784], [-17.342, 1.364, -5.785], [-9.634, 2.725, -3.854], [-11.561, 4.088, -3.854], [-5.781, 2.725, -3.854], [-7.708, 4.088, -3.854], [-1.927, 2.725, -3.854], [-3.854, 4.088, -3.854], [-17.342, 2.725, -3.854], [0.0, 4.088, -3.854], [-13.488, 2.725, -3.854], [-15.415, 4.088, -3.854], [-7.708, 0.0, -1.927], [-9.634, 1.362, -1.927], [-3.854, 0.0, -1.927], [-5.781, 1.362, -1.927], [-19.269, 0.0, -1.927], [-1.927, 1.362, -1.927], [-15.415, 0.0, -1.927], [-17.342, 1.362, -1.927], [-11.561, 0.0, -1.927], [-13.488, 1.362, -1.927], [-5.781, 2.725, 0.0], [-7.708, 4.088, 0.0], [-1.927, 2.725, 0.0], [-3.854, 4.088, 0.0], [-17.342, 2.725, 0.0], [0.0, 4.088, 0.0], [-13.488, 2.725, 0.0], [-15.415, 4.088, 0.0], [-9.634, 2.725, 0.0], [-11.561, 4.088, 0.0], [-3.854, 0.0, 1.927], [-5.781, 1.362, 1.927], [-19.269, 0.0, 1.927], [-1.927, 1.362, 1.927], [-15.415, 0.0, 1.927], [-17.342, 1.362, 1.927], [-11.561, 0.0, 1.927], [-13.488, 1.362, 1.927], [-7.708, 0.0, 1.927], [-9.634, 1.362, 1.927], [-1.927, 2.725, 3.854], [-3.854, 4.088, 3.854], [-17.342, 2.725, 3.854], [0.0, 4.088, 3.854], [-13.488, 2.725, 3.854], [-15.415, 4.088, 3.854], [-9.634, 2.725, 3.854], [-11.561, 4.088, 3.854], [-5.781, 2.725, 3.854], [-7.708, 4.088, 3.854], [-0.0, -0.002, 5.779], [-1.928, 1.362, 5.78], [-15.418, -0.008, 5.789], [-17.342, 1.357, 5.779], [-11.568, -0.0, 5.775], [-13.494, 1.358, 5.781], [-7.713, -0.0, 5.782], [-9.639, 1.361, 5.778], [-3.853, -0.001, 5.783], [-5.783, 1.357, 5.77], [-7.709, 4.092, 7.712], [-11.573, 4.086, 7.692], [-15.42, 4.073, 7.719], [0.003, 4.085, 7.698], [-3.86, 4.091, 7.713], [-5.785, 2.728, 7.68], [-17.346, 2.711, 7.71], [-9.641, 2.736, 7.695], [-13.493, 2.713, 7.712], [-1.928, 2.734, 7.702], [-11.561, 5.432, 9.629], [-7.728, 5.462, 9.643], [-15.418, 5.412, 9.667], [-19.281, 5.426, 9.641], [-3.844, 5.459, 9.647], [-5.786, 1.364, 9.605], [-17.338, 1.329, 9.632], [-9.644, 1.357, 9.607], [-13.501, 1.333, 9.638], [-1.928, 1.351, 9.614], [-5.788, 2.916, 11.355], [-7.754, 4.177, 11.61], [-19.296, 4.094, 11.557], [-11.548, 4.109, 11.546], [-15.416, 4.098, 11.64], [-17.388, 2.779, 11.475], [-9.64, 2.772, 11.473], [-13.449, 2.78, 11.488], [-3.817, 4.168, 11.611], [-1.934, 2.757, 11.486], [-7.5, 5.193, 13.591], [-0.162, 5.051, 13.566], [-11.453, -0.353, 13.541], [-15.409, 5.548, 13.294], [-4.067, 5.163, 13.602], [-5.77, 1.606, 13.676], [-17.537, 1.345, 13.746], [-9.568, 1.371, 13.798], [-13.308, 1.394, 13.803], [-2.014, 1.367, 13.835], [-5.788, 3.913, 15.143], [-19.31, 3.144, 15.216], [-11.452, 3.223, 15.203], [-18.861, 0.261, 17.904], [-16.446, 2.218, 17.891], [-4.519, 1.574, 18.112], [-2.166, 3.603, 18.032], [-6.868, -0.392, 18.372], [-11.478, 0.824, 18.149], [-9.18, 2.866, 18.254], [-13.96, 4.266, 17.89], [-0.87, 1.895, 19.52], [-17.591, 4.005, 19.432], [-5.677, 3.241, 19.796], [-3.182, -0.09, 19.657], [-7.958, 1.288, 19.991], [-12.718, 2.66, 19.544], [-10.458, 4.554, 19.812], [-15.305, 0.45, 19.454], [-0.745, 4.645, 20.084], [-17.668, 1.227, 20.103], [-5.497, 0.638, 20.5], [-3.287, 2.477, 20.308], [-8.091, 3.888, 20.53], [-12.922, -0.241, 20.202], [-10.411, 1.892, 20.438], [-15.195, 3.303, 20.064], [-1.887, 0.842, 21.785], [-18.816, 2.951, 21.673], [-6.731, 2.312, 22.104], [-4.317, 4.239, 21.928], [-9.299, 0.172, 22.048], [-14.068, 1.591, 21.654], [-11.756, 3.572, 21.925], [-16.483, -0.516, 21.682]]}}], "notes_on_the_results": {"notes": ["the search could add or remove atoms at the chemical potentials given, as if from a reservoir, and the interface energy includes what that gained; had the two crystals been their only source, with pure elements left over, the same cells would give 0.63 J/m², or less if those elements reacted in turn", "the learned potential has this contact's own cell up to 4% from r²SCAN's, so its choice of cells, and the strain energy that the interface energy rests on, are less sure"]}, "run_times": ["structure search with the learned potential PET-MAD, 3 runs (156 to 202 atoms): 429 to 774 s each on 16 vCPUs (AMD EPYC, Intel Xeon).", "r²SCAN relaxation in our DFT code (156 atoms): 200 s on 16 vCPUs (AMD EPYC).", "r²SCAN single point in our DFT code (156 atoms): 552 s on 60 vCPUs (AMD EPYC).", "r²SCAN relaxation in our DFT code, 2 runs (189 to 202 atoms): 214 to 251 s each on 60 vCPUs (AMD EPYC, Intel Xeon).", "r²SCAN single point in our DFT code, 2 runs (189 to 202 atoms): 135 to 179 s each on 60 vCPUs (AMD EPYC, Intel Xeon)."]}